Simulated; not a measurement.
{"material": "BeCu on SiGe(001)", "family": "metallic compounds on silicon and germanium", "design": {"semiconductor": "SiGe", "face": "(001)", "contact": "BeCu"}, "name": "BeCu on SiGe(001)", "semiconductor": "SiGe", "semiconductor_face": "(001)", "contact": "BeCu", "contact_structure": "relaxed from COD 9008807", "contact_space_group": "Pm-3m", "spin": "none, so any magnetic order is left out", "terminating_element": null, "segregated_element": null, "method": "Periodic cells of alternating semiconductor and contact, each with two interfaces and its own orientation of the contact, which takes the strain. The learned potential PET-MAD chose each cell's endings and arrangement. Our DFT code then relaxed all but the semiconductor's middle in r²SCAN (PAW, 480 eV). A barrier joins r²SCAN's Fermi level to the bulk's HSE06 band edges through the electrostatic potential in that middle, with spin–orbit coupling in the valence edge. It and the interface energy are means of the cell's two interfaces. The interface energy is against the bulk semiconductor and the strained contact, whose strain energy is the learned potential's, at the chemical potentials given, which are in the middle of any range that is left free, and against the pure element for any added atoms. That with no reservoir has each cell at the potentials that favour it least, of those that the two crystals allow. A relaxation has settled once its forces are under 0.12 eV/Å and the next step promises under 0.03 eV, or once they are under 0.35 eV/Å and two steps have gained under 0.03 eV.", "check_against_measurements": {"summary": "This method failed its comparison with measurements on such contacts. Against published barriers of 12 compound contacts on Si and Ge, half of them sputtered nitrides and most with one reading, it was 0.30 eV off (root mean square). The difference between two contacts was 0.36 eV off, which is worse than the 0.26 eV of predicting none, and had the right sign in only 7 of 18 pairs that differ by 0.2 eV or more. Three of the nitrides, including the worst miss, had an amorphous layer at the interface, which the calculation lacks, but it fails without them too. SiGe and interface energies are unchecked. So these values are this method's, and aren't known to be a real contact's.", "properties": {}}, "notes": ["every interface is clean and at 0 K; the search lets the outer 3 to 4 Å of each crystal mix, which for a reactive metal can take up most or all of the contact, as that may be only 11 Å thick", "the search is short and can miss the lowest arrangement, and the barriers have no image lowering or band bending", "the k-mesh is shifted to leave out the zone's centre, so states at a band's very edge aren't sampled; a negative barrier means that the Fermi level lies in the band, and its size is rough", "VASP supplied the band edges' small steps from the k-mesh to the true extrema, and the spin–orbit shift", "SiGe is an ordered crystal, which stands for the alloy with equal parts"], "electron_barrier_eV": 0.67, "hole_barrier_eV": 0.36, "hse06_band_gap_eV": 1.03, "interface_energy_J_per_m2": 1.21, "interface_energy_with_no_reservoir_J_per_m2": 1.29, "values_are": "means over the cells", "cells_without_a_result": 0, "barrier_standard_error_eV": 0.07, "barrier_standard_error_is": "from the 0.14 eV by which such a contact's cells usually scatter", "chemical_potentials_against_the_elements_eV": {"Si": 0.01, "Ge": 0.01, "Be": -0.11, "Cu": -0.11}, "cells": [{"contact_face": "(100)", "contact_strains_percent": [3.7, 3.7], "area_angstrom2": 61.5, "formula": "Be40Cu48Ge32Si36", "electron_barrier_eV": 0.57, "hole_barrier_eV": 0.47, "interface_energy_J_per_m2": 0.95, "k_mesh": [4, 4, 1], "largest_force_eV_per_angstrom": 0.031, "relaxation_settled": true, "thickest_mixed_layer_angstrom": 0.0, "contact_atoms": 88, "contact_atoms_over_3.6_angstrom_from_the_semiconductors": 64, "structure_from_the_learned_potential": {"lattice_angstrom": [[7.841, 0.0, 0.0], [0.0, 7.841, 0.0], [1.956, -1.958, 37.806]], "species": ["Cu", "Cu", "Cu", "Cu", "Cu", "Cu", "Cu", "Cu", "Be", "Be", "Be", "Be", "Be", "Be", "Be", "Be", "Cu", "Cu", "Cu", "Cu", "Cu", "Cu", "Cu", "Cu", "Si", "Si", "Si", "Si", "Ge", "Ge", "Ge", "Ge", "Si", "Si", "Si", "Si", "Ge", "Ge", "Ge", "Ge", "Si", "Si", "Si", "Si", "Ge", "Ge", "Ge", "Ge", "Si", "Si", "Si", "Si", "Ge", "Ge", "Ge", "Ge", "Si", "Si", "Si", "Si", "Ge", "Ge", "Ge", "Ge", "Si", "Si", "Si", "Si", "Ge", "Ge", "Ge", "Ge", "Si", "Si", "Si", "Si", "Ge", "Ge", "Ge", "Ge", "Si", "Si", "Si", "Si", "Ge", "Ge", "Ge", "Ge", "Si", "Si", "Si", "Si", "Cu", "Cu", "Cu", "Cu", "Cu", "Cu", "Cu", "Cu", "Be", "Be", "Be", "Be", "Be", "Be", "Be", "Be", "Cu", "Cu", "Cu", "Cu", "Cu", "Cu", "Cu", "Cu", "Be", "Be", "Be", "Be", "Be", "Be", "Be", "Be", "Cu", "Cu", "Cu", "Cu", "Cu", "Cu", "Cu", "Cu", "Be", "Be", "Be", "Be", "Be", "Be", "Be", "Be", "Cu", "Cu", "Cu", "Cu", "Cu", "Cu", "Cu", "Cu", "Be", "Be", "Be", "Be", "Be", "Be", "Be", "Be"], "cartesian_positions_angstrom": [[5.885, 3.923, -15.765], [5.885, 7.843, -15.765], [1.964, 7.844, -15.765], [1.964, 3.923, -15.765], [7.843, 5.883, -15.76], [3.924, 1.962, -15.76], [3.922, 5.883, -15.76], [7.845, 1.963, -15.76], [5.884, 1.961, -14.534], [1.961, 5.882, -14.534], [5.881, 5.882, -14.533], [1.964, 1.962, -14.533], [7.846, 7.843, -14.444], [3.924, 3.922, -14.443], [3.925, 7.843, -14.443], [7.845, 3.922, -14.443], [1.963, 3.922, -13.195], [5.884, 7.843, -13.195], [1.963, 7.842, -13.195], [5.884, 3.921, -13.195], [3.92, 5.886, -13.206], [7.844, 1.965, -13.206], [7.841, 5.886, -13.206], [3.926, 1.965, -13.205], [3.923, 7.846, -11.856], [7.844, 3.926, -11.856], [3.923, 3.925, -11.856], [7.844, 7.846, -11.856], [3.923, 5.886, -10.418], [3.921, 1.965, -10.418], [7.842, 1.966, -10.418], [7.843, 5.886, -10.418], [5.882, 5.886, -9.03], [1.962, 5.886, -9.03], [5.881, 1.965, -9.03], [1.961, 1.965, -9.03], [5.882, 3.924, -7.637], [1.962, 3.924, -7.638], [5.882, 7.844, -7.637], [1.962, 7.844, -7.637], [3.921, 3.922, -6.243], [3.921, 0.001, -6.242], [0.0, 3.922, -6.243], [0.0, 0.001, -6.243], [3.921, 5.881, -4.852], [3.921, 1.96, -4.852], [0.0, 5.881, -4.852], [0.0, 1.96, -4.852], [5.881, 1.96, -3.465], [5.881, 5.881, -3.465], [1.96, 1.96, -3.465], [1.96, 5.881, -3.465], [5.881, 3.921, -2.079], [5.881, 0.0, -2.079], [1.96, 3.921, -2.079], [1.96, 0.0, -2.079], [0.0, 0.0, -0.693], [0.0, 3.921, -0.693], [3.921, 0.0, -0.693], [3.921, 3.921, -0.693], [0.0, 1.96, 0.693], [0.0, 5.881, 0.693], [3.921, 1.96, 0.693], [3.921, 5.881, 0.693], [1.96, 5.881, 2.079], [1.96, 1.96, 2.079], [5.881, 5.881, 2.079], [5.881, 1.96, 2.079], [1.96, 0.0, 3.465], [1.96, 3.921, 3.465], [5.881, 0.0, 3.465], [5.881, 3.921, 3.465], [3.921, 3.921, 4.852], [3.921, 0.0, 4.852], [7.841, 3.921, 4.852], [7.841, 0.0, 4.852], [3.921, 5.88, 6.246], [3.921, 1.959, 6.246], [7.842, 5.88, 6.246], [7.842, 1.959, 6.246], [1.96, 5.877, 7.637], [5.881, 5.875, 7.637], [1.96, 1.957, 7.637], [5.881, 1.955, 7.637], [1.961, 7.836, 9.022], [5.881, 7.834, 9.022], [5.881, 3.914, 9.022], [1.961, 3.916, 9.022], [3.92, 3.92, 10.461], [7.84, 3.921, 10.461], [7.84, 7.84, 10.461], [3.92, 7.84, 10.461], [1.96, 0.008, 11.812], [1.96, 3.924, 11.812], [5.881, 0.016, 11.812], [5.881, 3.933, 11.812], [3.916, 1.96, 11.803], [7.836, 1.96, 11.803], [7.836, 5.88, 11.804], [3.915, 5.88, 11.804], [3.921, 7.84, 13.048], [0.0, 7.84, 13.048], [0.0, 3.919, 13.048], [3.921, 3.919, 13.049], [5.874, 5.89, 13.138], [1.954, 5.885, 13.138], [5.875, 1.97, 13.139], [1.954, 1.965, 13.139], [1.959, 0.005, 14.369], [5.88, 0.008, 14.369], [1.959, 3.926, 14.369], [5.88, 3.929, 14.369], [3.917, 5.883, 14.374], [7.837, 5.883, 14.374], [7.838, 1.962, 14.375], [3.917, 1.962, 14.375], [5.878, 5.887, 15.657], [3.92, 3.923, 15.646], [5.878, 1.967, 15.657], [3.92, 0.002, 15.646], [1.958, 5.885, 15.657], [7.84, 3.923, 15.646], [1.958, 1.964, 15.657], [7.841, 0.002, 15.646], [3.918, 5.884, 16.929], [1.959, 3.925, 16.931], [3.918, 1.964, 16.93], [1.959, 0.004, 16.931], [7.839, 5.884, 16.929], [5.879, 3.926, 16.931], [7.839, 1.964, 16.93], [5.88, 0.005, 16.931], [5.88, 5.885, 18.202], [3.919, 3.924, 18.21], [5.879, 1.964, 18.202], [3.92, 0.003, 18.21], [1.959, 5.884, 18.202], [7.84, 3.923, 18.21], [1.959, 1.964, 18.202], [7.841, 0.003, 18.21], [3.919, 5.885, 19.486], [1.958, 3.924, 19.485], [3.919, 1.964, 19.486], [1.959, 0.004, 19.485], [7.84, 5.885, 19.486], [5.879, 3.925, 19.485], [7.84, 1.964, 19.486], [5.88, 0.004, 19.485], [5.88, 5.884, 20.766], [3.918, 3.924, 20.755], [5.88, 1.964, 20.766], [3.92, 0.004, 20.755], [1.96, 5.884, 20.766], [7.839, 3.924, 20.755], [1.96, 1.964, 20.766], [7.84, 0.003, 20.755]]}, "structure_relaxed_in_r2scan": {"lattice_angstrom": [[7.841, 0.0, 0.0], [0.0, 7.841, 0.0], [1.959, -1.959, 37.808]], "species": ["Cu", "Cu", "Cu", "Cu", "Cu", "Cu", "Cu", "Cu", "Be", "Be", "Be", "Be", "Be", "Be", "Be", "Be", "Cu", "Cu", "Cu", "Cu", "Cu", "Cu", "Cu", "Cu", "Si", "Si", "Si", "Si", "Ge", "Ge", "Ge", "Ge", "Si", "Si", "Si", "Si", "Ge", "Ge", "Ge", "Ge", "Si", "Si", "Si", "Si", "Ge", "Ge", "Ge", "Ge", "Si", "Si", "Si", "Si", "Ge", "Ge", "Ge", "Ge", "Si", "Si", "Si", "Si", "Ge", "Ge", "Ge", "Ge", "Si", "Si", "Si", "Si", "Ge", "Ge", "Ge", "Ge", "Si", "Si", "Si", "Si", "Ge", "Ge", "Ge", "Ge", "Si", "Si", "Si", "Si", "Ge", "Ge", "Ge", "Ge", "Si", "Si", "Si", "Si", "Cu", "Cu", "Cu", "Cu", "Cu", "Cu", "Cu", "Cu", "Be", "Be", "Be", "Be", "Be", "Be", "Be", "Be", "Cu", "Cu", "Cu", "Cu", "Cu", "Cu", "Cu", "Cu", "Be", "Be", "Be", "Be", "Be", "Be", "Be", "Be", "Cu", "Cu", "Cu", "Cu", "Cu", "Cu", "Cu", "Cu", "Be", "Be", "Be", "Be", "Be", "Be", "Be", "Be", "Cu", "Cu", "Cu", "Cu", "Cu", "Cu", "Cu", "Cu", "Be", "Be", "Be", "Be", "Be", "Be", "Be", "Be"], "cartesian_positions_angstrom": [[5.882, 3.923, -15.754], [5.882, 7.844, -15.754], [1.961, 7.844, -15.754], [1.961, 3.923, -15.754], [7.84, 5.883, -15.739], [3.921, 1.963, -15.739], [3.92, 5.883, -15.739], [7.842, 1.962, -15.739], [5.882, 1.963, -14.479], [1.959, 5.884, -14.479], [5.879, 5.883, -14.478], [1.962, 1.963, -14.478], [7.842, 7.844, -14.424], [3.922, 3.923, -14.424], [3.922, 7.844, -14.424], [7.842, 3.923, -14.424], [1.961, 3.923, -13.19], [5.882, 7.844, -13.19], [1.961, 7.843, -13.19], [5.882, 3.922, -13.19], [3.918, 5.884, -13.21], [7.842, 1.963, -13.21], [7.839, 5.884, -13.21], [3.923, 1.963, -13.21], [3.921, 7.844, -11.86], [7.842, 3.924, -11.86], [3.921, 3.924, -11.86], [7.842, 7.844, -11.86], [3.921, 5.884, -10.423], [3.92, 1.963, -10.423], [7.841, 1.963, -10.423], [7.842, 5.884, -10.423], [5.881, 5.882, -9.04], [1.961, 5.882, -9.04], [5.881, 1.962, -9.04], [1.96, 1.962, -9.04], [5.881, 3.922, -7.646], [1.96, 3.922, -7.646], [5.881, 7.843, -7.646], [1.96, 7.843, -7.646], [3.921, 3.92, -6.25], [3.921, -0.0, -6.25], [-0.0, 3.92, -6.25], [-0.0, -0.0, -6.25], [3.921, 5.881, -4.852], [3.921, 1.96, -4.852], [0.0, 5.881, -4.852], [0.0, 1.96, -4.852], [5.881, 1.96, -3.465], [5.881, 5.881, -3.465], [1.96, 1.96, -3.465], [1.96, 5.881, -3.465], [5.881, 3.921, -2.079], [5.881, 0.0, -2.079], [1.96, 3.921, -2.079], [1.96, 0.0, -2.079], [0.0, 0.0, -0.693], [0.0, 3.921, -0.693], [3.921, 0.0, -0.693], [3.921, 3.921, -0.693], [0.0, 1.96, 0.693], [0.0, 5.881, 0.693], [3.921, 1.96, 0.693], [3.921, 5.881, 0.693], [1.96, 5.881, 2.079], [1.96, 1.96, 2.079], [5.881, 5.881, 2.079], [5.881, 1.96, 2.079], [1.96, 0.0, 3.465], [1.96, 3.921, 3.465], [5.881, 0.0, 3.465], [5.881, 3.921, 3.465], [3.921, 3.921, 4.852], [3.921, 0.0, 4.852], [7.841, 3.921, 4.852], [7.841, 0.0, 4.852], [3.921, 5.881, 6.25], [3.921, 1.961, 6.25], [7.841, 5.881, 6.25], [7.841, 1.961, 6.25], [1.96, 5.881, 7.646], [5.881, 5.88, 7.646], [1.96, 1.961, 7.646], [5.881, 1.959, 7.646], [1.961, 7.842, 9.03], [5.881, 7.84, 9.03], [5.881, 3.92, 9.03], [1.961, 3.922, 9.03], [3.921, 3.92, 10.468], [7.841, 3.92, 10.468], [7.841, 7.84, 10.468], [3.921, 7.84, 10.468], [1.961, 0.006, 11.817], [1.96, 3.924, 11.817], [5.881, 0.013, 11.817], [5.881, 3.932, 11.817], [3.918, 1.96, 11.797], [7.839, 1.96, 11.797], [7.839, 5.881, 11.798], [3.918, 5.881, 11.798], [3.921, 7.84, 13.032], [0.0, 7.84, 13.032], [0.0, 3.919, 13.032], [3.921, 3.919, 13.032], [5.878, 5.891, 13.086], [1.958, 5.886, 13.086], [5.878, 1.97, 13.086], [1.958, 1.966, 13.086], [1.96, 0.005, 14.346], [5.881, 0.008, 14.346], [1.96, 3.925, 14.346], [5.881, 3.928, 14.346], [3.918, 5.882, 14.362], [7.839, 5.882, 14.362], [7.839, 1.961, 14.362], [3.918, 1.961, 14.362], [5.879, 5.888, 15.65], [3.92, 3.922, 15.652], [5.879, 1.967, 15.65], [3.921, 0.002, 15.652], [1.958, 5.885, 15.65], [7.841, 3.922, 15.652], [1.958, 1.965, 15.65], [7.841, 0.002, 15.652], [3.919, 5.884, 16.919], [1.96, 3.924, 16.912], [3.919, 1.963, 16.918], [1.96, 0.004, 16.912], [7.84, 5.884, 16.919], [5.88, 3.926, 16.912], [7.84, 1.963, 16.918], [5.881, 0.006, 16.912], [5.88, 5.886, 18.209], [3.92, 3.924, 18.206], [5.88, 1.965, 18.209], [3.921, 0.003, 18.206], [1.959, 5.884, 18.209], [7.84, 3.924, 18.206], [1.959, 1.964, 18.209], [7.841, 0.003, 18.206], [3.92, 5.885, 19.497], [1.959, 3.924, 19.503], [3.92, 1.964, 19.497], [1.96, 0.003, 19.503], [7.841, 5.885, 19.497], [5.88, 3.925, 19.503], [7.841, 1.964, 19.497], [5.881, 0.004, 19.503], [5.881, 5.885, 20.764], [3.919, 3.925, 20.765], [5.881, 1.964, 20.764], [3.92, 0.004, 20.765], [1.96, 5.884, 20.764], [7.84, 3.924, 20.765], [1.96, 1.964, 20.764], [7.841, 0.004, 20.765]]}}, {"contact_face": "(100)", "contact_strains_percent": [-2.2, -2.2], "area_angstrom2": 61.5, "formula": "Be36Cu45Ge32Si36", "electron_barrier_eV": 0.7, "hole_barrier_eV": 0.34, "interface_energy_J_per_m2": 1.21, "k_mesh": [4, 4, 1], "largest_force_eV_per_angstrom": 0.084, "relaxation_settled": true, "thickest_mixed_layer_angstrom": 0.0, "contact_atoms": 81, "contact_atoms_over_3.6_angstrom_from_the_semiconductors": 51, "structure_from_the_learned_potential": {"lattice_angstrom": [[7.841, 0.0, 0.0], [0.0, 7.841, 0.0], [-0.675, -1.986, 36.714]], "species": ["Cu", "Cu", "Cu", "Cu", "Cu", "Cu", "Cu", "Cu", "Cu", "Be", "Be", "Be", "Be", "Be", "Be", "Be", "Be", "Be", "Cu", "Cu", "Cu", "Cu", "Cu", "Cu", "Cu", "Cu", "Cu", "Si", "Si", "Si", "Si", "Ge", "Ge", "Ge", "Ge", "Si", "Si", "Si", "Si", "Ge", "Ge", "Ge", "Ge", "Si", "Si", "Si", "Si", "Ge", "Ge", "Ge", "Ge", "Si", "Si", "Si", "Si", "Ge", "Ge", "Ge", "Ge", "Si", "Si", "Si", "Si", "Ge", "Ge", "Ge", "Ge", "Si", "Si", "Si", "Si", "Ge", "Ge", "Ge", "Ge", "Si", "Si", "Si", "Si", "Ge", "Ge", "Ge", "Ge", "Si", "Si", "Si", "Si", "Ge", "Ge", "Ge", "Ge", "Si", "Si", "Si", "Si", "Cu", "Cu", "Cu", "Cu", "Cu", "Cu", "Cu", "Cu", "Cu", "Be", "Be", "Be", "Be", "Be", "Be", "Be", "Be", "Be", "Cu", "Cu", "Cu", "Cu", "Cu", "Cu", "Cu", "Cu", "Cu", "Be", "Be", "Be", "Be", "Be", "Be", "Be", "Be", "Be", "Cu", "Cu", "Cu", "Cu", "Cu", "Cu", "Cu", "Cu", "Cu", "Be", "Be", "Be", "Be", "Be", "Be", "Be", "Be", "Be"], "cartesian_positions_angstrom": [[4.586, 1.31, -16.324], [7.171, 1.31, -16.327], [4.586, 6.58, -16.318], [7.171, 6.58, -16.322], [4.588, 3.94, -16.289], [7.169, 3.941, -16.293], [1.959, 1.302, -16.285], [1.959, 6.587, -16.283], [1.959, 3.941, -16.25], [3.309, 5.29, -14.952], [0.604, 5.29, -14.953], [0.604, 2.591, -14.947], [3.309, 2.59, -14.946], [5.879, 5.302, -14.892], [0.585, 0.027, -14.891], [5.878, 2.577, -14.886], [3.329, 0.028, -14.889], [5.878, 0.031, -14.857], [1.958, 3.945, -13.644], [4.576, 3.943, -13.58], [7.179, 3.944, -13.58], [1.956, 6.536, -13.587], [1.956, 1.349, -13.578], [4.587, 6.555, -13.435], [7.165, 6.556, -13.433], [7.167, 1.334, -13.417], [4.586, 1.335, -13.415], [3.241, 7.846, -11.878], [0.674, 7.846, -11.875], [3.225, 3.924, -11.662], [0.692, 3.924, -11.663], [3.816, 5.922, -10.438], [3.816, 1.928, -10.437], [0.113, 5.921, -10.432], [0.11, 1.929, -10.434], [5.881, 1.942, -9.17], [5.883, 5.907, -9.172], [1.965, 5.925, -8.904], [1.962, 1.929, -8.905], [5.882, 3.924, -7.745], [5.882, 7.844, -7.712], [1.961, 3.926, -7.583], [1.961, 7.846, -7.515], [3.952, 3.922, -6.258], [3.96, 0.001, -6.232], [-0.031, 3.922, -6.259], [-0.039, 0.001, -6.232], [3.921, 5.881, -4.852], [3.921, 1.96, -4.852], [0.0, 5.881, -4.852], [0.0, 1.96, -4.852], [5.881, 1.96, -3.465], [5.881, 5.881, -3.465], [1.96, 1.96, -3.465], [1.96, 5.881, -3.465], [5.881, 3.921, -2.079], [5.881, 0.0, -2.079], [1.96, 3.921, -2.079], [1.96, 0.0, -2.079], [0.0, 0.0, -0.693], [0.0, 3.921, -0.693], [3.921, 0.0, -0.693], [3.921, 3.921, -0.693], [0.0, 1.96, 0.693], [0.0, 5.881, 0.693], [3.921, 1.96, 0.693], [3.921, 5.881, 0.693], [1.96, 5.881, 2.079], [1.96, 1.96, 2.079], [5.881, 5.881, 2.079], [5.881, 1.96, 2.079], [1.96, 0.0, 3.465], [1.96, 3.921, 3.465], [5.881, 0.0, 3.465], [5.881, 3.921, 3.465], [3.921, 3.921, 4.852], [3.921, 0.0, 4.852], [7.841, 3.921, 4.852], [7.841, 0.0, 4.852], [3.922, 5.88, 6.324], [3.919, 1.959, 6.203], [7.842, 5.88, 6.301], [7.841, 1.959, 6.161], [5.91, 1.955, 7.531], [1.928, 1.957, 7.533], [1.941, 5.878, 7.761], [5.902, 5.877, 7.762], [5.912, 3.815, 9.043], [1.925, 0.093, 9.045], [1.924, 3.818, 9.045], [5.915, 0.094, 9.046], [3.919, 3.226, 10.271], [3.92, 0.685, 10.272], [7.836, 3.25, 10.481], [7.839, 0.666, 10.484], [6.503, 7.167, 12.018], [6.505, 4.59, 12.022], [1.29, 7.167, 12.036], [1.289, 4.593, 12.034], [6.49, 1.959, 12.178], [1.304, 1.959, 12.183], [3.898, 4.58, 12.189], [3.898, 7.177, 12.191], [3.898, 1.957, 12.246], [7.81, 5.879, 13.457], [7.812, 0.581, 13.482], [7.814, 3.33, 13.482], [5.262, 5.878, 13.495], [2.538, 5.878, 13.497], [5.248, 0.603, 13.55], [5.246, 3.311, 13.55], [2.55, 3.31, 13.55], [2.55, 0.605, 13.551], [3.899, 1.958, 14.852], [1.252, 1.957, 14.875], [6.541, 1.957, 14.881], [3.899, 7.17, 14.902], [3.898, 4.587, 14.901], [1.261, 4.584, 14.92], [1.26, 7.172, 14.921], [6.533, 4.584, 14.926], [6.533, 7.172, 14.93], [5.206, 3.247, 16.258], [5.205, 0.668, 16.259], [5.207, 5.876, 16.289], [2.586, 3.247, 16.252], [2.586, 0.667, 16.253], [2.584, 5.877, 16.282], [7.821, 3.252, 16.298], [7.821, 0.662, 16.299], [7.822, 5.876, 16.326], [3.891, 1.958, 17.656], [3.891, 7.198, 17.639], [3.891, 4.556, 17.64], [1.292, 1.958, 17.676], [1.292, 7.198, 17.662], [1.292, 4.557, 17.663], [6.509, 1.958, 17.674], [6.509, 7.198, 17.658], [6.509, 4.556, 17.659], [5.197, 3.263, 19.038], [5.197, 0.651, 19.033], [5.196, 5.876, 18.989], [2.588, 3.261, 19.063], [2.588, 0.652, 19.059], [2.593, 5.876, 19.014], [7.826, 3.261, 19.06], [7.827, 0.652, 19.055], [7.822, 5.876, 19.01]]}, "structure_relaxed_in_r2scan": {"lattice_angstrom": [[7.841, 0.0, 0.0], [0.0, 7.841, 0.0], [-0.664, -1.981, 36.62]], "species": ["Cu", "Cu", "Cu", "Cu", "Cu", "Cu", "Cu", "Cu", "Cu", "Be", "Be", "Be", "Be", "Be", "Be", "Be", "Be", "Be", "Cu", "Cu", "Cu", "Cu", "Cu", "Cu", "Cu", "Cu", "Cu", "Si", "Si", "Si", "Si", "Ge", "Ge", "Ge", "Ge", "Si", "Si", "Si", "Si", "Ge", "Ge", "Ge", "Ge", "Si", "Si", "Si", "Si", "Ge", "Ge", "Ge", "Ge", "Si", "Si", "Si", "Si", "Ge", "Ge", "Ge", "Ge", "Si", "Si", "Si", "Si", "Ge", "Ge", "Ge", "Ge", "Si", "Si", "Si", "Si", "Ge", "Ge", "Ge", "Ge", "Si", "Si", "Si", "Si", "Ge", "Ge", "Ge", "Ge", "Si", "Si", "Si", "Si", "Ge", "Ge", "Ge", "Ge", "Si", "Si", "Si", "Si", "Cu", "Cu", "Cu", "Cu", "Cu", "Cu", "Cu", "Cu", "Cu", "Be", "Be", "Be", "Be", "Be", "Be", "Be", "Be", "Be", "Cu", "Cu", "Cu", "Cu", "Cu", "Cu", "Cu", "Cu", "Cu", "Be", "Be", "Be", "Be", "Be", "Be", "Be", "Be", "Be", "Cu", "Cu", "Cu", "Cu", "Cu", "Cu", "Cu", "Cu", "Cu", "Be", "Be", "Be", "Be", "Be", "Be", "Be", "Be", "Be"], "cartesian_positions_angstrom": [[4.584, 1.31, -16.296], [7.167, 1.312, -16.3], [4.584, 6.571, -16.293], [7.167, 6.569, -16.296], [4.582, 3.938, -16.268], [7.167, 3.938, -16.258], [1.959, 1.299, -16.246], [1.959, 6.581, -16.244], [1.955, 3.938, -16.203], [3.315, 5.277, -14.951], [0.599, 5.28, -14.953], [0.598, 2.595, -14.951], [3.315, 2.599, -14.948], [5.877, 5.29, -14.89], [0.58, 0.022, -14.921], [5.877, 2.583, -14.889], [3.329, 0.022, -14.91], [5.887, 0.024, -14.886], [1.957, 3.939, -13.643], [4.577, 3.938, -13.575], [7.183, 3.938, -13.576], [1.954, 6.545, -13.605], [1.954, 1.332, -13.599], [4.594, 6.561, -13.453], [7.169, 6.557, -13.45], [7.171, 1.322, -13.438], [4.592, 1.319, -13.441], [3.237, 7.845, -11.886], [0.683, 7.845, -11.887], [3.224, 3.922, -11.663], [0.695, 3.922, -11.664], [3.821, 5.922, -10.44], [3.82, 1.923, -10.439], [0.102, 5.923, -10.439], [0.103, 1.922, -10.439], [5.882, 1.937, -9.152], [5.882, 5.907, -9.152], [1.96, 5.931, -8.917], [1.96, 1.911, -8.915], [5.88, 3.921, -7.737], [5.881, 7.842, -7.7], [1.962, 3.921, -7.608], [1.962, 7.841, -7.518], [3.945, 3.921, -6.262], [3.958, 0.0, -6.229], [-0.023, 3.921, -6.263], [-0.036, 0.0, -6.231], [3.921, 5.881, -4.852], [3.921, 1.96, -4.852], [0.0, 5.881, -4.852], [0.0, 1.96, -4.852], [5.881, 1.96, -3.465], [5.881, 5.881, -3.465], [1.96, 1.96, -3.465], [1.96, 5.881, -3.465], [5.881, 3.921, -2.079], [5.881, 0.0, -2.079], [1.96, 3.921, -2.079], [1.96, 0.0, -2.079], [0.0, 0.0, -0.693], [0.0, 3.921, -0.693], [3.921, 0.0, -0.693], [3.921, 3.921, -0.693], [0.0, 1.96, 0.693], [0.0, 5.881, 0.693], [3.921, 1.96, 0.693], [3.921, 5.881, 0.693], [1.96, 5.881, 2.079], [1.96, 1.96, 2.079], [5.881, 5.881, 2.079], [5.881, 1.96, 2.079], [1.96, 0.0, 3.465], [1.96, 3.921, 3.465], [5.881, 0.0, 3.465], [5.881, 3.921, 3.465], [3.921, 3.921, 4.852], [3.921, 0.0, 4.852], [7.841, 3.921, 4.852], [7.841, 0.0, 4.852], [3.917, 5.881, 6.319], [3.914, 1.96, 6.228], [7.837, 5.881, 6.295], [7.836, 1.96, 6.167], [5.917, 1.96, 7.549], [1.91, 1.961, 7.55], [1.932, 5.881, 7.75], [5.898, 5.881, 7.75], [5.907, 3.829, 9.06], [1.915, 0.092, 9.059], [1.915, 3.83, 9.06], [5.907, 0.092, 9.061], [3.909, 3.23, 10.282], [3.909, 0.693, 10.281], [7.828, 3.246, 10.507], [7.829, 0.676, 10.507], [6.51, 7.169, 12.053], [6.51, 4.592, 12.055], [1.286, 7.169, 12.069], [1.286, 4.593, 12.069], [6.502, 1.96, 12.216], [1.293, 1.96, 12.224], [3.901, 4.575, 12.202], [3.9, 7.187, 12.201], [3.902, 1.96, 12.263], [7.809, 5.881, 13.503], [7.811, 0.575, 13.526], [7.812, 3.344, 13.527], [5.257, 5.882, 13.525], [2.548, 5.881, 13.515], [5.245, 0.594, 13.573], [5.245, 3.326, 13.574], [2.56, 3.318, 13.57], [2.56, 0.601, 13.569], [3.899, 1.96, 14.838], [1.254, 1.96, 14.87], [6.544, 1.96, 14.867], [3.898, 7.18, 14.893], [3.898, 4.581, 14.892], [1.27, 4.587, 14.913], [1.27, 7.174, 14.913], [6.531, 4.587, 14.926], [6.531, 7.174, 14.928], [5.21, 3.243, 16.237], [5.21, 0.678, 16.237], [5.214, 5.879, 16.256], [2.594, 3.245, 16.234], [2.593, 0.675, 16.234], [2.587, 5.88, 16.253], [7.817, 3.263, 16.269], [7.817, 0.658, 16.27], [7.819, 5.879, 16.298], [3.893, 1.96, 17.631], [3.895, 7.199, 17.614], [3.895, 4.561, 17.615], [1.288, 1.96, 17.644], [1.297, 7.196, 17.615], [1.297, 4.564, 17.617], [6.517, 1.96, 17.65], [6.515, 7.202, 17.629], [6.515, 4.558, 17.63], [5.208, 3.272, 18.998], [5.208, 0.646, 18.995], [5.205, 5.88, 18.95], [2.578, 3.267, 19.02], [2.578, 0.651, 19.018], [2.599, 5.88, 18.98], [7.847, 3.267, 19.022], [7.847, 0.651, 19.02], [7.826, 5.88, 18.982]]}}, {"contact_face": "(110)", "contact_strains_percent": [3.7, -2.2], "area_angstrom2": 61.5, "formula": "Be42Cu42Ge32Si32", "electron_barrier_eV": 0.75, "hole_barrier_eV": 0.29, "interface_energy_J_per_m2": 1.21, "k_mesh": [4, 4, 1], "largest_force_eV_per_angstrom": 0.026, "relaxation_settled": true, "thickest_mixed_layer_angstrom": 0.0, "contact_atoms": 84, "contact_atoms_over_3.6_angstrom_from_the_semiconductors": 64, "structure_from_the_learned_potential": {"lattice_angstrom": [[7.841, 0.0, 0.0], [0.0, 7.841, 0.0], [-0.172, 3.256, 36.139]], "species": ["Cu", "Cu", "Cu", "Cu", "Be", "Be", "Be", "Be", "Be", "Be", "Cu", "Cu", "Be", "Be", "Cu", "Cu", "Cu", "Cu", "Be", "Be", "Be", "Be", "Cu", "Cu", "Ge", "Ge", "Ge", "Ge", "Si", "Si", "Si", "Si", "Ge", "Ge", "Ge", "Ge", "Si", "Si", "Si", "Si", "Ge", "Ge", "Ge", "Ge", "Si", "Si", "Si", "Si", "Ge", "Ge", "Ge", "Ge", "Si", "Si", "Si", "Si", "Ge", "Ge", "Ge", "Ge", "Si", "Si", "Si", "Si", "Ge", "Ge", "Ge", "Ge", "Si", "Si", "Si", "Si", "Ge", "Ge", "Ge", "Ge", "Si", "Si", "Si", "Si", "Ge", "Ge", "Ge", "Ge", "Si", "Si", "Si", "Si", "Be", "Be", "Be", "Be", "Cu", "Cu", "Cu", "Cu", "Cu", "Cu", "Be", "Be", "Cu", "Cu", "Be", "Be", "Cu", "Cu", "Cu", "Cu", "Be", "Be", "Be", "Be", "Cu", "Be", "Cu", "Be", "Cu", "Be", "Cu", "Be", "Cu", "Be", "Cu", "Be", "Cu", "Be", "Cu", "Be", "Cu", "Be", "Cu", "Be", "Cu", "Be", "Cu", "Be", "Cu", "Be", "Cu", "Be", "Cu", "Be", "Cu", "Be", "Cu", "Be", "Cu", "Be"], "cartesian_positions_angstrom": [[2.098, 1.325, -14.338], [6.019, 1.325, -14.338], [6.019, 6.526, -14.337], [2.098, 6.526, -14.337], [0.136, 5.216, -14.328], [4.057, 5.216, -14.328], [4.057, 2.632, -14.329], [0.136, 2.632, -14.329], [4.057, 7.845, -14.318], [0.136, 7.845, -14.318], [2.1, 3.925, -14.243], [6.021, 3.924, -14.243], [2.127, 7.844, -12.519], [6.048, 7.844, -12.519], [4.082, 6.565, -12.441], [0.162, 6.565, -12.441], [4.082, 1.285, -12.44], [0.162, 1.285, -12.439], [2.135, 2.541, -12.44], [6.056, 2.541, -12.44], [2.135, 5.305, -12.44], [6.055, 5.305, -12.44], [0.158, 3.925, -12.386], [4.079, 3.925, -12.386], [3.926, 5.34, -10.378], [0.003, 2.514, -10.377], [3.923, 2.514, -10.377], [0.004, 5.34, -10.378], [1.958, 2.08, -9.043], [5.88, 5.769, -9.04], [5.879, 2.08, -9.043], [1.96, 5.769, -9.041], [5.884, 7.846, -7.762], [1.963, 7.846, -7.762], [5.881, 3.923, -7.521], [1.961, 3.923, -7.521], [3.92, 3.922, -6.187], [3.922, 0.001, -6.312], [-0.0, 3.922, -6.187], [0.002, 0.001, -6.312], [3.921, 5.881, -4.852], [3.921, 1.96, -4.852], [0.0, 5.881, -4.852], [0.0, 1.96, -4.852], [5.881, 1.96, -3.465], [5.881, 5.881, -3.465], [1.96, 1.96, -3.465], [1.96, 5.881, -3.465], [5.881, 3.921, -2.079], [5.881, 0.0, -2.079], [1.96, 3.921, -2.079], [1.96, 0.0, -2.079], [0.0, 0.0, -0.693], [0.0, 3.921, -0.693], [3.921, 0.0, -0.693], [3.921, 3.921, -0.693], [0.0, 1.96, 0.693], [0.0, 5.881, 0.693], [3.921, 1.96, 0.693], [3.921, 5.881, 0.693], [1.96, 5.881, 2.079], [1.96, 1.96, 2.079], [5.881, 5.881, 2.079], [5.881, 1.96, 2.079], [1.96, 0.0, 3.465], [1.96, 3.921, 3.465], [5.881, 0.0, 3.465], [5.881, 3.921, 3.465], [3.921, 3.921, 4.852], [3.921, 0.0, 4.852], [7.841, 3.921, 4.852], [7.841, 0.0, 4.852], [3.921, 5.88, 6.328], [3.918, 1.959, 6.169], [7.841, 5.88, 6.328], [7.839, 1.959, 6.168], [5.878, 1.956, 7.505], [1.956, 1.957, 7.504], [5.882, 5.878, 7.785], [1.96, 5.879, 7.784], [5.88, 0.12, 9.033], [1.959, 0.12, 9.033], [1.959, 3.792, 9.031], [5.88, 3.792, 9.031], [7.84, 3.243, 10.37], [3.919, 3.242, 10.37], [7.84, 0.67, 10.371], [3.919, 0.67, 10.371], [1.973, 3.344, 12.272], [5.894, 3.343, 12.272], [5.894, 0.563, 12.272], [1.973, 0.563, 12.272], [7.85, 4.586, 12.323], [3.93, 4.586, 12.324], [3.932, 7.168, 12.324], [0.011, 7.168, 12.324], [0.012, 1.955, 12.349], [3.932, 1.955, 12.349], [5.892, 5.872, 12.421], [1.971, 5.872, 12.421], [1.969, 1.956, 14.132], [5.889, 1.955, 14.132], [3.929, 5.874, 14.206], [0.009, 5.874, 14.206], [5.89, 7.202, 14.223], [1.969, 7.202, 14.223], [5.889, 4.548, 14.226], [1.969, 4.548, 14.226], [0.009, 3.256, 14.254], [3.929, 0.652, 14.254], [3.929, 3.256, 14.254], [0.009, 0.652, 14.254], [7.837, 7.181, 16.119], [1.956, 5.873, 16.1], [3.916, 7.181, 16.119], [5.876, 5.873, 16.1], [7.836, 1.955, 16.14], [1.955, 0.673, 16.103], [3.916, 1.955, 16.14], [5.876, 0.673, 16.103], [7.837, 4.568, 16.121], [1.956, 3.235, 16.108], [3.917, 4.568, 16.121], [5.876, 3.235, 16.108], [5.876, 7.183, 18.006], [7.836, 5.874, 18.019], [1.955, 7.183, 18.006], [3.915, 5.874, 18.019], [5.876, 1.952, 18.032], [7.836, 0.644, 18.02], [1.955, 1.952, 18.032], [3.915, 0.644, 18.02], [5.876, 4.569, 18.016], [7.836, 3.262, 18.023], [1.955, 4.569, 18.016], [3.915, 3.262, 18.023], [3.917, 7.18, 19.91], [5.875, 5.898, 19.924], [7.838, 7.18, 19.91], [1.955, 5.898, 19.924], [3.913, 1.95, 19.921], [5.875, 0.619, 19.93], [7.834, 1.95, 19.921], [1.955, 0.619, 19.929], [3.913, 4.573, 19.921], [5.874, 3.263, 19.922], [7.834, 4.573, 19.921], [1.954, 3.263, 19.922]]}, "structure_relaxed_in_r2scan": {"lattice_angstrom": [[7.841, 0.0, 0.0], [0.0, 7.841, 0.0], [-0.159, 3.234, 36.152]], "species": ["Cu", "Cu", "Cu", "Cu", "Be", "Be", "Be", "Be", "Be", "Be", "Cu", "Cu", "Be", "Be", "Cu", "Cu", "Cu", "Cu", "Be", "Be", "Be", "Be", "Cu", "Cu", "Ge", "Ge", "Ge", "Ge", "Si", "Si", "Si", "Si", "Ge", "Ge", "Ge", "Ge", "Si", "Si", "Si", "Si", "Ge", "Ge", "Ge", "Ge", "Si", "Si", "Si", "Si", "Ge", "Ge", "Ge", "Ge", "Si", "Si", "Si", "Si", "Ge", "Ge", "Ge", "Ge", "Si", "Si", "Si", "Si", "Ge", "Ge", "Ge", "Ge", "Si", "Si", "Si", "Si", "Ge", "Ge", "Ge", "Ge", "Si", "Si", "Si", "Si", "Ge", "Ge", "Ge", "Ge", "Si", "Si", "Si", "Si", "Be", "Be", "Be", "Be", "Cu", "Cu", "Cu", "Cu", "Cu", "Cu", "Be", "Be", "Cu", "Cu", "Be", "Be", "Cu", "Cu", "Cu", "Cu", "Be", "Be", "Be", "Be", "Cu", "Be", "Cu", "Be", "Cu", "Be", "Cu", "Be", "Cu", "Be", "Cu", "Be", "Cu", "Be", "Cu", "Be", "Cu", "Be", "Cu", "Be", "Cu", "Be", "Cu", "Be", "Cu", "Be", "Cu", "Be", "Cu", "Be", "Cu", "Be", "Cu", "Be", "Cu", "Be"], "cartesian_positions_angstrom": [[2.099, 1.325, -14.352], [6.02, 1.325, -14.352], [6.02, 6.539, -14.349], [2.099, 6.539, -14.349], [0.138, 5.225, -14.36], [4.058, 5.225, -14.36], [4.059, 2.648, -14.365], [0.138, 2.648, -14.365], [4.056, 7.852, -14.33], [0.136, 7.852, -14.33], [2.102, 3.939, -14.235], [6.023, 3.939, -14.235], [2.11, 7.845, -12.509], [6.031, 7.845, -12.509], [4.07, 6.57, -12.459], [0.15, 6.57, -12.459], [4.069, 1.295, -12.479], [0.148, 1.295, -12.479], [2.121, 2.535, -12.484], [6.041, 2.535, -12.483], [2.119, 5.344, -12.463], [6.04, 5.344, -12.463], [0.149, 3.932, -12.426], [4.07, 3.932, -12.426], [3.929, 5.308, -10.383], [0.005, 2.528, -10.387], [3.925, 2.528, -10.387], [0.008, 5.308, -10.383], [1.963, 2.075, -9.036], [5.885, 5.756, -9.033], [5.883, 2.075, -9.036], [1.965, 5.756, -9.033], [5.886, 7.839, -7.755], [1.966, 7.839, -7.755], [5.882, 3.916, -7.518], [1.961, 3.916, -7.518], [3.922, 3.92, -6.18], [3.925, -0.001, -6.308], [0.001, 3.92, -6.18], [0.004, -0.001, -6.308], [3.921, 5.881, -4.852], [3.921, 1.96, -4.852], [0.0, 5.881, -4.852], [0.0, 1.96, -4.852], [5.881, 1.96, -3.465], [5.881, 5.881, -3.465], [1.96, 1.96, -3.465], [1.96, 5.881, -3.465], [5.881, 3.921, -2.079], [5.881, 0.0, -2.079], [1.96, 3.921, -2.079], [1.96, 0.0, -2.079], [0.0, 0.0, -0.693], [0.0, 3.921, -0.693], [3.921, 0.0, -0.693], [3.921, 3.921, -0.693], [0.0, 1.96, 0.693], [0.0, 5.881, 0.693], [3.921, 1.96, 0.693], [3.921, 5.881, 0.693], [1.96, 5.881, 2.079], [1.96, 1.96, 2.079], [5.881, 5.881, 2.079], [5.881, 1.96, 2.079], [1.96, 0.0, 3.465], [1.96, 3.921, 3.465], [5.881, 0.0, 3.465], [5.881, 3.921, 3.465], [3.921, 3.921, 4.852], [3.921, 0.0, 4.852], [7.841, 3.921, 4.852], [7.841, 0.0, 4.852], [3.922, 5.882, 6.315], [3.921, 1.961, 6.172], [7.843, 5.882, 6.315], [7.842, 1.961, 6.172], [5.882, 1.966, 7.502], [1.961, 1.966, 7.502], [5.883, 5.884, 7.763], [1.963, 5.884, 7.763], [5.883, 0.131, 9.026], [1.963, 0.131, 9.026], [1.964, 3.8, 9.028], [5.885, 3.8, 9.029], [7.846, 3.258, 10.374], [3.926, 3.258, 10.374], [7.844, 0.672, 10.37], [3.923, 0.672, 10.37], [1.963, 3.357, 12.344], [5.884, 3.357, 12.344], [5.886, 0.538, 12.322], [1.965, 0.538, 12.322], [7.845, 4.574, 12.356], [3.924, 4.574, 12.356], [3.926, 7.176, 12.34], [0.005, 7.176, 12.34], [0.003, 1.953, 12.355], [3.923, 1.953, 12.355], [5.886, 5.882, 12.411], [1.965, 5.882, 12.411], [1.965, 1.95, 14.119], [5.886, 1.95, 14.119], [3.925, 5.875, 14.212], [0.004, 5.875, 14.212], [5.885, 7.198, 14.236], [1.964, 7.198, 14.236], [5.884, 4.554, 14.24], [1.964, 4.554, 14.24], [0.004, 3.243, 14.283], [3.925, 0.659, 14.277], [3.925, 3.244, 14.283], [0.004, 0.659, 14.277], [7.839, 7.178, 16.136], [1.956, 5.88, 16.107], [3.919, 7.178, 16.136], [5.877, 5.88, 16.107], [7.836, 1.949, 16.163], [1.956, 0.679, 16.101], [3.915, 1.949, 16.163], [5.876, 0.679, 16.101], [7.836, 4.562, 16.139], [1.954, 3.216, 16.089], [3.915, 4.562, 16.139], [5.875, 3.216, 16.089], [5.872, 7.174, 18.011], [7.834, 5.875, 18.029], [1.951, 7.174, 18.011], [3.914, 5.875, 18.029], [5.876, 1.95, 18.032], [7.835, 0.637, 18.027], [1.955, 1.95, 18.032], [3.914, 0.637, 18.027], [5.875, 4.563, 18.02], [7.836, 3.254, 18.024], [1.954, 4.563, 18.02], [3.916, 3.254, 18.024], [3.919, 7.174, 19.902], [5.878, 5.906, 19.95], [7.84, 7.174, 19.902], [1.958, 5.906, 19.95], [3.916, 1.943, 19.91], [5.878, 0.604, 19.94], [7.837, 1.943, 19.91], [1.957, 0.604, 19.94], [3.918, 4.566, 19.911], [5.876, 3.245, 19.929], [7.838, 4.566, 19.911], [1.956, 3.245, 19.929]]}}, {"contact_face": "(110)", "contact_strains_percent": [3.7, -2.2], "area_angstrom2": 61.5, "formula": "Be42Cu45Ge32Si32", "electron_barrier_eV": 0.68, "hole_barrier_eV": 0.35, "interface_energy_J_per_m2": 1.46, "rough_electron_barriers_at_the_semiconductors_upper_and_lower_faces_from_the_field_in_its_middle_eV": [0.8, 0.56], "k_mesh": [6, 2, 1], "largest_force_eV_per_angstrom": 0.037, "relaxation_settled": true, "thickest_mixed_layer_angstrom": 0.1, "contact_atoms": 87, "contact_atoms_over_3.6_angstrom_from_the_semiconductors": 60, "structure_from_the_learned_potential": {"lattice_angstrom": [[3.921, 3.921, 0.0], [-7.841, 7.841, 0.0], [-3.368, 3.412, 36.005]], "species": ["Cu", "Cu", "Cu", "Be", "Cu", "Cu", "Cu", "Be", "Be", "Be", "Be", "Be", "Be", "Be", "Cu", "Be", "Be", "Cu", "Be", "Be", "Cu", "Cu", "Cu", "Cu", "Ge", "Ge", "Cu", "Cu", "Ge", "Ge", "Si", "Si", "Si", "Si", "Ge", "Ge", "Ge", "Ge", "Si", "Si", "Si", "Si", "Ge", "Ge", "Ge", "Ge", "Si", "Si", "Si", "Si", "Ge", "Ge", "Ge", "Ge", "Si", "Si", "Si", "Si", "Ge", "Ge", "Ge", "Ge", "Si", "Si", "Si", "Si", "Ge", "Ge", "Ge", "Ge", "Si", "Si", "Si", "Si", "Ge", "Ge", "Ge", "Ge", "Si", "Si", "Si", "Si", "Ge", "Ge", "Ge", "Ge", "Si", "Si", "Si", "Cu", "Si", "Cu", "Be", "Cu", "Be", "Cu", "Cu", "Be", "Be", "Cu", "Be", "Be", "Cu", "Be", "Be", "Cu", "Cu", "Cu", "Be", "Be", "Be", "Cu", "Cu", "Be", "Cu", "Be", "Be", "Be", "Be", "Be", "Be", "Cu", "Cu", "Cu", "Cu", "Cu", "Cu", "Be", "Be", "Be", "Be", "Be", "Be", "Cu", "Cu", "Cu", "Cu", "Cu", "Cu", "Be", "Be", "Be", "Be", "Be", "Be", "Cu", "Cu", "Cu", "Cu", "Cu", "Cu"], "cartesian_positions_angstrom": [[-3.914, 7.848, -14.396], [0.633, 7.169, -14.335], [-0.617, 0.685, -14.34], [-4.217, 10.161, -14.339], [-5.873, 5.884, -14.36], [1.304, 2.611, -14.334], [-1.288, 5.239, -14.339], [-3.604, 5.535, -14.343], [-6.212, 8.154, -14.334], [-1.615, 7.532, -14.331], [-0.985, 2.947, -14.276], [1.003, 4.905, -14.281], [-2.319, 4.258, -12.617], [2.343, 3.596, -12.616], [-5.217, 9.129, -12.564], [-2.946, 8.849, -12.575], [-4.882, 6.842, -12.574], [-2.616, 6.563, -12.563], [-0.322, 6.186, -12.507], [0.328, 1.66, -12.505], [-7.14, 7.26, -12.419], [-0.682, 8.43, -12.421], [0.012, 3.925, -12.414], [-1.957, 1.968, -12.383], [-3.95, 9.99, -10.493], [-3.885, 5.702, -10.492], [-5.312, 7.81, -10.496], [-2.507, 7.883, -10.5], [0.054, 5.283, -10.368], [-0.052, 2.57, -10.368], [1.931, 2.046, -9.087], [-1.93, 5.8, -9.084], [1.962, 5.883, -9.028], [-1.96, 9.808, -9.065], [-5.882, 7.886, -7.667], [-1.956, 7.803, -7.669], [2.023, 3.946, -7.601], [-2.019, 3.898, -7.598], [3.95, 3.923, -6.226], [0.002, 3.922, -6.262], [-3.95, 3.921, -6.227], [-3.919, 7.843, -6.278], [0.0, 1.96, -4.852], [0.0, 5.881, -4.852], [-3.921, 5.881, -4.852], [-3.921, 9.802, -4.852], [-1.96, 9.802, -3.465], [1.96, 1.96, -3.465], [-1.96, 1.96, -3.465], [-1.96, 5.881, -3.465], [-5.881, 7.841, -2.079], [1.96, 3.921, -2.079], [-1.96, 3.921, -2.079], [-1.96, 7.841, -2.079], [-3.921, 3.921, -0.693], [-3.921, 7.841, -0.693], [3.921, 3.921, -0.693], [0.0, 3.921, -0.693], [-3.921, 5.881, 0.693], [-3.921, 9.802, 0.693], [0.0, 1.96, 0.693], [0.0, 5.881, 0.693], [-1.96, 1.96, 2.079], [-1.96, 5.881, 2.079], [-5.881, 5.881, 2.079], [1.96, 1.96, 2.079], [-1.96, 3.921, 3.465], [-1.96, 7.841, 3.465], [-5.881, 7.841, 3.465], [1.96, 3.921, 3.465], [3.921, 3.921, 4.852], [0.0, 3.921, 4.852], [0.0, 7.841, 4.852], [-3.921, 7.841, 4.852], [-0.056, 1.959, 6.222], [0.004, 5.874, 6.273], [-3.881, 5.888, 6.238], [-3.913, 9.798, 6.248], [1.898, 1.924, 7.568], [-5.832, 5.882, 7.623], [-1.954, 5.886, 7.685], [-1.965, 1.963, 7.698], [1.938, 3.835, 9.011], [-5.883, 7.838, 9.019], [-1.917, 7.873, 9.053], [-1.988, 3.935, 9.11], [-3.914, 8.393, 10.332], [-4.057, 10.834, 10.389], [0.025, 3.628, 10.447], [0.49, 1.326, 10.504], [-3.95, 4.028, 10.588], [-5.267, 5.404, 12.283], [-5.629, 7.718, 12.339], [-2.725, 2.751, 12.312], [-0.382, 2.425, 12.36], [-3.371, 7.319, 12.343], [-0.753, 4.766, 12.345], [1.458, 4.401, 12.393], [-3.678, 9.575, 12.378], [1.905, 2.154, 12.417], [-3.086, 5.032, 12.465], [-1.008, 7.046, 12.481], [-0.143, 0.079, 12.477], [-2.345, 8.332, 14.149], [-1.739, 3.739, 14.156], [-1.406, 1.462, 14.176], [-2.053, 6.035, 14.186], [-6.603, 6.678, 14.2], [-4.334, 6.335, 14.203], [0.897, 1.152, 14.208], [0.235, 5.727, 14.214], [-4.66, 8.635, 14.257], [0.556, 3.42, 14.271], [2.833, 3.061, 14.282], [-4.004, 4.078, 14.342], [-5.642, 7.649, 16.086], [-3.013, 5.082, 16.116], [-0.429, 2.423, 16.082], [-3.683, 9.64, 16.095], [-1.082, 6.983, 16.101], [1.555, 4.406, 16.078], [-5.331, 5.376, 16.087], [-2.691, 2.768, 16.081], [-0.081, 0.158, 16.08], [-3.347, 7.354, 16.069], [-0.75, 4.714, 16.067], [1.861, 2.095, 16.102], [-4.327, 6.358, 17.946], [-1.722, 3.755, 17.938], [0.88, 1.122, 17.951], [-2.386, 8.319, 17.959], [0.233, 5.696, 17.93], [2.859, 3.094, 17.934], [-4.02, 4.068, 17.946], [-1.405, 1.463, 17.936], [-6.612, 6.682, 17.954], [-2.043, 6.042, 17.964], [0.565, 3.414, 17.933], [-4.673, 8.64, 17.952], [-3.031, 5.052, 19.792], [-0.419, 2.427, 19.78], [-5.652, 7.662, 19.828], [-1.068, 7.019, 19.831], [1.542, 4.406, 19.779], [-3.682, 9.618, 19.793], [-2.703, 2.767, 19.791], [-0.1, 0.144, 19.794], [-5.316, 5.382, 19.832], [-0.744, 4.725, 19.805], [1.872, 2.115, 19.803], [-3.362, 7.336, 19.826]]}, "structure_relaxed_in_r2scan": {"lattice_angstrom": [[3.921, 3.921, 0.0], [-7.841, 7.841, 0.0], [-3.371, 3.412, 35.92]], "species": ["Cu", "Cu", "Cu", "Be", "Cu", "Cu", "Cu", "Be", "Be", "Be", "Be", "Be", "Be", "Be", "Cu", "Be", "Be", "Cu", "Be", "Be", "Cu", "Cu", "Cu", "Cu", "Ge", "Ge", "Cu", "Cu", "Ge", "Ge", "Si", "Si", "Si", "Si", "Ge", "Ge", "Ge", "Ge", "Si", "Si", "Si", "Si", "Ge", "Ge", "Ge", "Ge", "Si", "Si", "Si", "Si", "Ge", "Ge", "Ge", "Ge", "Si", "Si", "Si", "Si", "Ge", "Ge", "Ge", "Ge", "Si", "Si", "Si", "Si", "Ge", "Ge", "Ge", "Ge", "Si", "Si", "Si", "Si", "Ge", "Ge", "Ge", "Ge", "Si", "Si", "Si", "Si", "Ge", "Ge", "Ge", "Ge", "Si", "Si", "Si", "Cu", "Si", "Cu", "Be", "Cu", "Be", "Cu", "Cu", "Be", "Be", "Cu", "Be", "Be", "Cu", "Be", "Be", "Cu", "Cu", "Cu", "Be", "Be", "Be", "Cu", "Cu", "Be", "Cu", "Be", "Be", "Be", "Be", "Be", "Be", "Cu", "Cu", "Cu", "Cu", "Cu", "Cu", "Be", "Be", "Be", "Be", "Be", "Be", "Cu", "Cu", "Cu", "Cu", "Cu", "Cu", "Be", "Be", "Be", "Be", "Be", "Be", "Cu", "Cu", "Cu", "Cu", "Cu", "Cu"], "cartesian_positions_angstrom": [[-3.915, 7.846, -14.372], [0.615, 7.146, -14.313], [-0.599, 0.701, -14.319], [-4.22, 10.166, -14.338], [-5.869, 5.887, -14.328], [1.295, 2.598, -14.322], [-1.277, 5.258, -14.318], [-3.603, 5.521, -14.347], [-6.208, 8.151, -14.314], [-1.615, 7.547, -14.317], [-0.988, 2.97, -14.28], [1.004, 4.879, -14.281], [-2.316, 4.248, -12.638], [2.349, 3.61, -12.638], [-5.217, 9.155, -12.561], [-2.943, 8.831, -12.58], [-4.881, 6.862, -12.577], [-2.614, 6.542, -12.569], [-0.327, 6.19, -12.489], [0.325, 1.655, -12.497], [-7.133, 7.266, -12.425], [-0.68, 8.421, -12.428], [0.014, 3.92, -12.416], [-1.959, 1.968, -12.413], [-3.932, 10.02, -10.493], [-3.907, 5.678, -10.496], [-5.299, 7.802, -10.52], [-2.518, 7.892, -10.523], [0.054, 5.248, -10.337], [-0.054, 2.589, -10.339], [1.943, 2.041, -9.078], [-1.945, 5.802, -9.077], [1.961, 5.882, -9.018], [-1.96, 9.805, -9.054], [-5.893, 7.881, -7.657], [-1.95, 7.806, -7.658], [2.02, 3.94, -7.594], [-2.018, 3.902, -7.594], [3.941, 3.922, -6.215], [0.001, 3.921, -6.259], [-3.941, 3.92, -6.216], [-3.921, 7.841, -6.272], [0.0, 1.96, -4.852], [0.0, 5.881, -4.852], [-3.921, 5.881, -4.852], [-3.921, 9.802, -4.852], [-1.96, 9.802, -3.465], [1.96, 1.96, -3.465], [-1.96, 1.96, -3.465], [-1.96, 5.881, -3.465], [-5.881, 7.841, -2.079], [1.96, 3.921, -2.079], [-1.96, 3.921, -2.079], [-1.96, 7.841, -2.079], [-3.921, 3.921, -0.693], [-3.921, 7.841, -0.693], [3.921, 3.921, -0.693], [0.0, 3.921, -0.693], [-3.921, 5.881, 0.693], [-3.921, 9.802, 0.693], [0.0, 1.96, 0.693], [0.0, 5.881, 0.693], [-1.96, 1.96, 2.079], [-1.96, 5.881, 2.079], [-5.881, 5.881, 2.079], [1.96, 1.96, 2.079], [-1.96, 3.921, 3.465], [-1.96, 7.841, 3.465], [-5.881, 7.841, 3.465], [1.96, 3.921, 3.465], [3.921, 3.921, 4.852], [0.0, 3.921, 4.852], [0.0, 7.841, 4.852], [-3.921, 7.841, 4.852], [-0.053, 1.961, 6.219], [0.005, 5.873, 6.268], [-3.883, 5.887, 6.232], [-3.913, 9.797, 6.252], [1.898, 1.932, 7.567], [-5.827, 5.873, 7.614], [-1.953, 5.882, 7.673], [-1.963, 1.959, 7.687], [1.949, 3.841, 9.014], [-5.884, 7.834, 9.002], [-1.915, 7.863, 9.059], [-1.987, 3.935, 9.111], [-3.925, 8.412, 10.316], [-3.98, 10.843, 10.339], [0.033, 3.657, 10.451], [0.457, 1.357, 10.527], [-3.95, 4.038, 10.615], [-5.255, 5.409, 12.295], [-5.661, 7.703, 12.415], [-2.74, 2.752, 12.326], [-0.369, 2.446, 12.396], [-3.399, 7.321, 12.328], [-0.746, 4.774, 12.347], [1.454, 4.392, 12.448], [-3.659, 9.58, 12.387], [1.908, 2.146, 12.432], [-3.069, 5.022, 12.518], [-1.039, 7.061, 12.531], [-0.156, 0.061, 12.466], [-2.339, 8.315, 14.136], [-1.736, 3.752, 14.142], [-1.415, 1.469, 14.169], [-2.057, 6.036, 14.193], [-6.618, 6.664, 14.214], [-4.336, 6.345, 14.213], [0.884, 1.132, 14.2], [0.222, 5.716, 14.236], [-4.649, 8.647, 14.257], [0.549, 3.409, 14.28], [2.826, 3.084, 14.285], [-4.006, 4.08, 14.348], [-5.645, 7.642, 16.071], [-3.009, 5.1, 16.113], [-0.436, 2.408, 16.079], [-3.692, 9.647, 16.107], [-1.092, 6.964, 16.089], [1.559, 4.413, 16.067], [-5.342, 5.369, 16.052], [-2.685, 2.775, 16.053], [-0.082, 0.159, 16.064], [-3.345, 7.365, 16.046], [-0.753, 4.692, 16.051], [1.855, 2.093, 16.071], [-4.334, 6.355, 17.905], [-1.724, 3.753, 17.908], [0.89, 1.126, 17.924], [-2.382, 8.321, 17.923], [0.224, 5.699, 17.898], [2.852, 3.082, 17.894], [-4.023, 4.07, 17.905], [-1.41, 1.455, 17.915], [-6.613, 6.683, 17.922], [-2.044, 6.041, 17.942], [0.565, 3.413, 17.905], [-4.678, 8.635, 17.923], [-3.038, 5.053, 19.735], [-0.418, 2.421, 19.739], [-5.658, 7.665, 19.798], [-1.064, 7.021, 19.785], [1.537, 4.408, 19.744], [-3.689, 9.614, 19.735], [-2.698, 2.77, 19.747], [-0.105, 0.136, 19.736], [-5.32, 5.381, 19.795], [-0.748, 4.71, 19.764], [1.872, 2.123, 19.768], [-3.368, 7.338, 19.771]]}}], "notes_on_the_results": {"notes": ["the search could add or remove atoms at the chemical potentials given, as if from a reservoir, and the interface energy includes what that gained; had the two crystals been their only source, with pure elements left over, the same cells would give 1.29 J/m², or less if those elements reacted in turn"]}, "run_times": ["structure search with the learned potential PET-MAD, 6 runs (148 to 229 atoms): 774 to 1,178 s each on 16 vCPUs (AMD EPYC, Intel Xeon).", "r²SCAN relaxation in our DFT code, 4 runs (148 to 156 atoms): 84 to 157 s each on 16 vCPUs (AMD EPYC, Intel Xeon).", "r²SCAN single point in our DFT code (156 atoms): 852 s on 16 vCPUs (AMD EPYC).", "r²SCAN single point in our DFT code, 3 runs (148 to 151 atoms): 130 to 203 s each on 16 vCPUs (AMD EPYC)."]}